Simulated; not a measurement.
{"formula": "C15H18O2S", "space_group": "P2_1", "property": "band gap", "method": {"name": "HSE06, without phonons or spin–orbit coupling, but for the values that name the coupling", "program": "dft", "known_error": "In our tests on crystals of molecules or rare-gas atoms, HSE06's gap was 2 to 4.6 eV narrower than our G₀W₀'s and 3.8 narrower than one measured band gap, though 0.3 above one edge of absorption."}, "notes": ["HSE06's band edges were sought on its k-mesh, at points where the ground state's bands lie at or near their edges, and where its own levels pointed to a narrower gap. So a place that symmetry doesn't fix is usually taken from those bands, and is only rough.", "Coordinates of k are in the reciprocal axes of the conventional cell."], "structure": {"cell": {"a": 7.501, "b": 5.207, "c": 17.246, "beta": 97.36}, "sites": [["C", "2a", 0.0021, 0, 0.1498], ["C", "2a", 0.0307, 0.7083, 0.2651], ["C", "2a", 0.0885, 0.3945, 0.7822], ["C", "2a", 0.1243, 0.6688, 0.9042], ["C", "2a", 0.1582, 0.7708, 0.3231], ["C", "2a", 0.1642, 0.8685, 0.4929], ["C", "2a", 0.1925, 0.862, 0.5742], ["C", "2a", 0.2404, 0.0656, 0.4533], ["C", "2a", 0.291, 0.054, 0.6163], ["C", "2a", 0.301, 0.5289, 0.9274], ["C", "2a", 0.3402, 0.2581, 0.4951], ["C", "2a", 0.3629, 0.2533, 0.5763], ["C", "2a", 0.3759, 0.4298, 0.8546], ["C", "2a", 0.4036, 0.5706, 0.1521], ["C", "2a", 0.4489, 0.7958, 0.1244], ["H", "2a", 0.0148, 0.5075, 0.2484], ["H", "2a", 0.0088, 0.5857, 0.9962], ["H", "2a", 0.0447, 0.8374, 0.1164], ["H", "2a", 0.0824, 0.722, 0.4611], ["H", "2a", 0.1203, 0.5557, 0.7447], ["H", "2a", 0.1234, 0.1055, 0.1729], ["H", "2a", 0.1337, 0.7072, 0.6043], ["H", "2a", 0.1515, 0.8481, 0.8745], ["H", "2a", 0.2434, 0.6253, 0.3539], ["H", "2a", 0.2794, 0.3654, 0.9652], ["H", "2a", 0.3095, 0.0517, 0.6797], ["H", "2a", 0.2737, 0.4851, 0.1327], ["H", "2a", 0.3544, 0.8981, 0.0822], ["H", "2a", 0.3986, 0.6571, 0.9601], ["H", "2a", 0.3979, 0.5969, 0.8175], ["H", "2a", 0.4018, 0.4096, 0.4646], ["H", "2a", 0.4391, 0.4051, 0.6084], ["H", "2a", 0.5059, 0.9674, 0.8048], ["O", "2a", 0.0419, 0.7441, 0.9712], ["O", "2a", 0.251, 0.2631, 0.8106], ["S", "2a", 0.2103, 0.0878, 0.3501]], "relaxed_in": "r²SCAN+rVV10", "starting_structure": "a measured one from the Crystallography Open Database"}, "values": {"band_gap_eV": 4.25, "gap_type": "indirect", "valence_top_at": "zone-boundary point k = (0.5, 0, −0.5)", "conduction_bottom_at": "zone-boundary point k = (0, 0, 0.5)", "least_direct_gap_eV": 4.32, "least_direct_gap_at": "near k = (0.13, 0, 0)", "band_gap_with_spin_orbit_eV": 4.25}, "ground_state": {"method": "r²SCAN+rVV10", "program": "dft", "energy_above_hull_meV_per_atom": 187, "band_gap_eV": 3.45, "magnetic_order": "none"}, "notes_on_the_results": {"notes": ["Spin–orbit coupling doesn't change the gap in r²SCAN on this structure, and so is taken not to change HSE06's."]}, "run_times": {"this_property": ["HSE06 single point with band energies (72 atoms, 8 k-points, bands at 6 k-points): 47 s on 16 vCPUs (AMD EPYC).", "r²SCAN single point, 2 runs (72 atoms): 9 s (18 k-points) and 26 s (60 k-points) on 16 vCPUs.", "r²SCAN single point with band energies, 3 runs (72 atoms, 18 k-points): from 15 s (bands at 11 k-points) to 27 s (bands at 32 k-points) on 16 vCPUs (AMD EPYC), summing to 67 s.", "r²SCAN+SOC single point with band energies (72 atoms, 18 k-points, with a search for the band edges over many further k-points): 2.1 min on 16 vCPUs (AMD EPYC).", "Together these used 74 vCPU-minutes.", "Of these, the runs added for a study of the band edges with spin–orbit coupling (methods run: r²SCAN, r²SCAN+SOC) used 61 vCPU-minutes.", "A calculation may also rest on runs that weren't added for it."]}}